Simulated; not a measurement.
{"formula": "LiBa2CuH6", "space_group": "Fm-3m", "property": "effective masses", "method": {"name": "r²SCAN without spin–orbit coupling or phonons, as the bare bands' conductivity masses, averaged over each edge's carriers at 300 K", "program": "The DFT code and BoltzTraP2 26.3.1", "known_error": "In our tests against HSE06 with spin–orbit coupling, r²SCAN's mean masses were 8% off for the electrons of 12 semiconductors and 13% off for the holes of nine, which were mostly too light."}, "notes": ["The distance to the next band is the least at one k-point, among the states within 0.1 eV of the edge.", "The remaining notes are on the crystal's structure and ground state.", "The gap in r²SCAN is typically 20 to 30% too narrow, by our tests."], "caution": "Some of these results are doubtful; see the notes after them.", "values": {"electron_mass_mₑ": 0.5, "electron_density_of_states_mass_mₑ": 0.53, "effective_density_of_conduction_states_at_300_K_per_cm3": 9.6e+18, "conduction_bottom_at": "Γ", "distance_to_the_next_conduction_band_eV": 0.03, "hole_mass_mₑ": 0.32, "hole_density_of_states_mass_mₑ": 0.65, "effective_density_of_valence_states_at_300_K_per_cm3": 1.3e+19, "valence_top_at": "X", "distance_to_the_next_valence_band_eV": 1.52}, "structure": {"cell": {"a": 7.926}, "sites": [["Li", "4a", 0, 0, 0], ["Ba", "8c", 0.25, 0.25, 0.25], ["Cu", "4b", 0.5, 0.5, 0.5], ["H", "24e", 0.2635, 0, 0]], "relaxed_in": "r²SCAN", "starting_structure": "a calculated one from the Alexandria database"}, "ground_state": {"method": "r²SCAN", "program": "dft", "energy_above_hull_meV_per_atom": 38, "magnetic_order": "none"}, "notes_on_the_results": {"notes": ["HSE06 puts the conduction bottom at X, so the electrons' masses may differ from these."]}, "run_times": {"this_property": ["r²SCAN single point with band energies, 4 runs (10 atoms, 4×4×4 k-mesh): from 8 s (bands at 22 k-points) to 15 s (bands at 81 k-points) on 4 vCPUs (Intel Xeon), summing to 46 s.", "r²SCAN single point with band energies, 2 runs (10 atoms, 4×4×4 k-mesh, bands at 320 k-points): 6 s each on 16 vCPUs (Intel Xeon).", "BoltzTraP2, band interpolation and Boltzmann transport (10 atoms, 3 bands, 212 irreducible k-points): 10 s on 4 vCPUs (AMD EPYC).", "Together these used 6.9 vCPU-minutes."]}}